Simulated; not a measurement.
{"formula": "PdAsTe", "space_group": "P2_13", "property": "relaxed structure and formation energy", "method": {"name": "r²SCAN", "program": "dft", "known_error": "On compounds other than oxides and halides in our tests, it missed measured formation enthalpies by 0.06 eV per atom and volumes by 1.6% on average. Its competing phases and elements may have used any of our builds. Put on one zero, their energies agreed within 0.13 meV per atom in nine of ten, but about one magnetic run in fifty ended in another state."}, "notes": ["A learned potential took the relaxation's first steps, and DFT finished it. No distortion of lower symmetry was looked for, except any that an order of spins or orbitals brings, so the crystal may be unstable against one.", "The values with spin–orbit coupling rest on a further run, with no atom moved. All the others leave it out.", "The hull is built from a list of measured and predicted phases of these elements, in the same method. Most of those were relaxed by a learned potential and then loosely by DFT, which in a few left the potential's cell as it was.", "In our tests the cohesive energies of 22 transition metals missed by 0.4 eV per atom on average, and a compound carries its elements' errors in proportion.", "The states at the Fermi level are averaged over about 0.1 eV.", "Our list of phases has no other structure of this formula, so none was compared."], "values": {"formation_energy_eV_per_atom": -0.306, "energy_above_hull_meV_per_atom": 33, "cohesive_energy_eV_per_atom": 3.39, "band_gap_eV": 0.0, "states_at_fermi_level_per_eV_per_atom": 0.5, "unenhanced_sommerfeld_coefficient_mJ_per_K2_per_mol_of_atoms": 1.18, "density_g_per_cm3": 7.94, "volume_Å3_per_atom": 21.52, "magnetic_order": "none", "formation_energy_with_spin_orbit_eV_per_atom": -0.301, "band_gap_with_spin_orbit_eV": 0.0, "states_at_fermi_level_with_spin_orbit_per_eV_per_atom": 0.51, "dimensions_of_bonding": 3, "is_polar": false, "nearest_neighbours_Å": {"Pd–As": 2.57, "As–Te": 2.66}, "neighbours": {"Pd": "3 As at 2.57 Å and 3 Te at 2.73 Å [PdAs₃Te₃ octahedron, angles 85 to 99°]", "As": "3 Pd at 2.57 Å and 1 Te at 2.66 Å", "Te": "1 As at 2.66 Å and 3 Pd at 2.73 Å"}, "lowest_mixture_of_other_formulas": [{"formula": "PdAs2", "space_group": "Pa-3", "share_of_atoms": 0.5, "formation_energy_eV_per_atom": -0.345, "structure_is_from": "the Materials Project"}, {"formula": "PdTe2", "space_group": "P-3m1", "share_of_atoms": 0.5, "formation_energy_eV_per_atom": -0.334, "structure_is_from": "the Materials Project"}], "energy_above_that_mixture_meV_per_atom": 33}, "structure": {"cell": {"a": 6.369}, "sites": [["Pd", "4a", 0.2644, 0.2644, 0.2644], ["As", "4a", 0.8695, 0.8695, 0.8695], ["Te", "4a", 0.6285, 0.6285, 0.6285]], "relaxed_in": "r²SCAN", "before_relaxation": {"source": "a calculated one, made by putting other elements into a structure from the Materials Project or the Crystallography Open Database and relaxing it with the learned potential PET-OMat", "space_group": "P2_13", "cell": {"a": 6.4}, "sites": [["Pd", "4a", 0.2641, 0.2641, 0.2641], ["As", "4a", 0.87, 0.87, 0.87], ["Te", "4a", 0.6264, 0.6264, 0.6264]]}}, "notes_on_the_results": {"notes": ["Through its 3 As, Pd shares corners with 6 Pd (Pd–As–Pd 117°). That count leaves out Te.", "The formation energy is relative to fcc Pd (ferromagnetic in r²SCAN, unlike the real metal; the moments lower that metal by about 10 meV per Pd atom), black As (not its usual form) and trigonal Te.", "The relaxed crystal is itself among the listed phases, one built by analogy with a form of PdSbTe.", "No lower state came from starting with parallel or opposed spins."]}, "run_times": {"relaxation_and_ground_state": ["r²SCAN single point, 11 runs: from 8 s (12 atoms, 32 k-points, spin-polarised) to 74 s (24 atoms, 64 k-points, spin-polarised, light settings) on 4 vCPUs, summing to 7.4 min.", "r²SCAN relaxation (12 atoms, 128 k-points, 4 steps): 44 s on 4 vCPUs (Intel Xeon Platinum 8488C).", "r²SCAN single point with band energies (12 atoms, 250 k-points, bands at 60 k-points): 41 s on 4 vCPUs (Intel Xeon 6975P-C).", "r²SCAN single point with density of states (12 atoms, 5×5×5 k-mesh, 10×10×10 k-mesh for the density of states): 73 s on 4 vCPUs (Intel Xeon Platinum 8259CL).", "r²SCAN+SOC single point with density of states (12 atoms, 5×5×5 k-mesh, 10×10×10 k-mesh for the density of states): 1.8 min on 4 vCPUs (Intel Xeon 6975P-C).", "Together these used 47 vCPU-minutes."]}}